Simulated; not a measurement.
{"formula": "NaZn2AlSe4", "space_group": "I-42m", "property": "refractive index and optical absorption", "method": {"name": "r²SCAN+rVV10 by independent particles, moved to HSE06's gap, without excitons, local fields, phonons or spin–orbit coupling", "program": "dft", "known_error": "In our tests on 54 crystals with direct gaps over 1.2 eV, it missed the refractive index measured below the gap by 3% on average, while Abbe numbers were about a quarter too high, and absorption near the edge was often only half the measured."}, "notes": ["The onsets share the error of HSE06's gap. In our tests on 150 semiconductors to which it gave 1 to 4 eV, HSE06 missed the measured gap by 0.3 eV on average, and was up to about 1 eV too narrow in ionic ones.", "The remaining notes are on the crystal's structure and ground state.", "The gap in r²SCAN+rVV10 is typically 20 to 30% too narrow, by our tests."], "caution": "Some of these results are doubtful; see the notes after them.", "values": {"refractive_index_at_long_wavelengths": 2.3, "electronic_permittivity": 5.28, "refractive_index_at_589_nm": 2.43, "refractive_index_at_589_nm_by_polarisation": {"across c": 2.43, "along c": 2.42}, "birefringence_at_long_wavelengths": 0.021, "birefringence_at_589_nm": 0.013, "abbe_number": null, "onset_of_direct_absorption_at_1_per_μm_eV": 2.84, "onset_above_band_gap_eV": 0.12, "onset_of_direct_absorption_at_10_per_μm_eV": 3.83, "direct_absorption_at_589_nm_per_μm": 0, "efficiency_of_an_ideal_solar_cell_0.5_μm_thick_by_direct_absorption_percent": 6.9}, "structure": {"cell": {"a": 5.963, "c": 10.886}, "sites": [["Na", "2a", 0, 0, 0], ["Zn", "4d", 0, 0.5, 0.25], ["Al", "2b", 0, 0, 0.5], ["Se", "8i", 0.2257, 0.2257, 0.3683]], "relaxed_in": "r²SCAN+rVV10", "starting_structure": "a calculated one from the Alexandria database"}, "ground_state": {"method": "r²SCAN+rVV10", "program": "dft", "energy_above_hull_meV_per_atom": 55, "magnetic_order": "none"}, "notes_on_the_results": {"notes": ["Every transition is moved up by 0.56 eV, which makes the least direct gap 2.71 eV, as in HSE06. That is also its band gap.", "The transition across r²SCAN+rVV10's least direct gap, at Γ, is allowed: its Kane energy 2|p|²/m is 3.34 eV, as a mean over polarisations (0.00 across c and 10 along c). Another strong transition lies only 0.14 eV higher, and isn't counted.", "Some polarisation reaches 1 per μm at 2.74 eV, and at 2.88 eV all of them do, a spread of 0.14 eV. By axis, it is first reached at 2.88 eV across c and 2.74 eV along c.", "Up to 10 eV, the mean ε₂, smoothed by 0.1 eV, has peaks of 9.5 at 6.2 eV and 7.4 at 7.9 eV.", "The mean index rises by 0.1212 from 656 to 486 nm, for an Abbe number of 11.8, which doesn't count, since the crystal absorbs at or near those wavelengths.", "Sunlight (AM1.5G) offers 3.9 mA/cm² above the band gap of 2.71 eV, of which a film 500 nm thick on a mirror, with no reflection at its front, absorbs 3.1. With only the radiative loss of a perfect absorber with that gap, a film's efficiency would be 6.9%.", "Spin–orbit coupling, which is left out, narrows the band gap by 0.09 eV, and may move the onsets by as much."]}, "run_times": {"this_property": ["HSE06 single point with band energies (8 atoms, 75 k-points, bands at 7 k-points): 24 s on 16 vCPUs (AMD EPYC).", "r²SCAN+rVV10 single point with independent-particle optics (8 atoms, 5×5×5 k-mesh, 87 bands, k·p interpolation between the k-points): 49 s on 4 vCPUs (Intel Xeon).", "r²SCAN+rVV10 single point with independent-particle optics (8 atoms, 5×5×5 k-mesh, 1 k-point for the optics, 15 empty bands): 40 s on 4 vCPUs (Intel Xeon).", "Together these used 12 vCPU-minutes."]}}